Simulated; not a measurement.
{"formula": "Zr2RhIn", "space_group": "P4/mmm", "property": "orbital make-up of the electronic states", "method": {"name": "r²SCAN, with Löwdin's projections of the states", "program": "our DFT code", "known_error": "In our tests on 61 crystals, our DFT code and VASP agreed within 0.05 eV on a centre and 1 point on a share nine times in ten, but another choice of orbitals often changes a share by 10 to 60% of itself, and typically moves a centre by 0.1 eV, or by 0.3 for an early metal's d and 0.7 for a metal's p."}, "notes": ["Our DFT code projects the states on free atoms' orbitals, made orthogonal by Löwdin's method, and our own script averages over energy, so counts and shares are approximate.", "A shell's centre is the mean energy of the middle 80% of its filled states, over all its element's atoms, and its marks are the means around their 10% and 90% points. Its count includes its share of the bonds, so a formally empty shell has one too.", "Energies are from the Fermi level, and states are counted down to −12 eV, or −17 for Zr 4d, In 5s and In 5p. A shell may have gaps between its marks, so its centre is a mean and needn't be a level. Weight in a distant band can pull a mark far out, and the centre too.", "Densities of states are of both spins, and are converged to about 5%, except beside narrow peaks and in dips. Those at the Fermi level are averaged over about 0.1 eV, so beside a steep edge they take in its tail.", "The rest of the states lies in shells that aren't named, such as most elements' outer s, or in no orbital, as between the atoms. Most metals' empty p shells aren't projected on, so their neighbours' counts and shares take in part of that weight.", "These states are calculated without spin–orbit coupling, which would split In 5p."], "caution": "The crystal's structure or ground state is in some doubt; see the notes after the results.", "values": {"filled_shells": {"Zr 4d": {"electrons_per_atom": 3.0, "centre_eV": -2.06, "lower_mark_eV": -4.4, "upper_mark_eV": -0.3}, "Rh 4d": {"electrons_per_atom": 8.2, "centre_eV": -3.05, "lower_mark_eV": -4.2, "upper_mark_eV": -1.5}, "In 5s": {"electrons_per_atom": 1.1, "centre_eV": -5.97, "lower_mark_eV": -8.3, "upper_mark_eV": -2.6}, "In 5p": {"electrons_per_atom": 2.3, "centre_eV": -2.67, "lower_mark_eV": -6.5, "upper_mark_eV": -0.7}}, "states_at_the_fermi_level_per_eV_per_atom": 0.73, "mean_states_per_eV_per_atom_in_ranges_from_the_fermi_level": {"−1.5 to 0 eV": 0.74, "−0.3 to 0 eV": 0.85, "0 to 0.3 eV": 0.69, "0 to 1.5 eV": 0.75}, "shares_at_the_fermi_level_percent": {"Zr 4d": 68, "Rh 4d": 17, "In 5p": 7, "In 5s": 1, "the rest": 7}, "states_at_the_fermi_level_per_eV_per_atom_of_its_element": {"Zr 4d": 1.0, "Rh 4d": 0.49, "In 5s": 0.025, "In 5p": 0.22}}, "structure": {"cell": {"a": 3.089, "c": 8.309}, "sites": [["Zr", "2g", 0, 0, 0.2179], ["Rh", "1c", 0.5, 0.5, 0], ["In", "1d", 0.5, 0.5, 0.5]], "relaxed_in": "r²SCAN", "starting_structure": "a calculated one from the Alexandria database"}, "ground_state": {"method": "r²SCAN", "program": "our DFT code", "energy_above_hull_meV_per_atom": 96, "magnetic_order": "antiferromagnetic"}, "notes_on_the_results": {"notes": ["Within 1.5 eV of the Fermi level the density of states, per eV and atom and averaged over about 0.1 eV, is highest (1.00) at −0.40 eV. Within 1.5 eV of the Fermi level it is lowest (0.52) at −0.75 eV.", "The remaining notes are on the crystal's structure and ground state.", "DFT often gives a metal weak moments that the real one lacks, so this one's may not be real."]}, "run_times": {"this_property": ["Our DFT code, r²SCAN single point with density of states (8 atoms, 432 k-points, 1,764-point k-mesh for the density of states, spin-polarised): 96 s on 16 vCPUs (Intel Xeon)."]}}